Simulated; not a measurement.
{"formula": "TlAgMn2Br8", "space_group": "P-3", "property": "plasma frequency and Fermi velocity", "method": {"name": "r²SCAN+U+rVV10 (U = 1.7 eV on Mn)", "program": "The DFT code and BoltzTraP2 26.3.1", "known_error": "In our tests on 28 metals, its plasma frequencies missed the measured ones by 13% in the median and were mostly too high, most of all in the magnets Fe and FeSn, at 1.7 and 2.6 times the measured."}, "notes": ["BoltzTraP2 interpolated the bands from 266 irreducible k-points. The sums over the Fermi surface are at 300 K, without spin–orbit coupling. The plasma frequency is Drude's, unscreened. All electrons are taken to have one mean free path λ, which isn't calculated. Correlations that make electrons heavier are left out.", "These figures depend on the U, and this method can leave a real Mott insulator metallic.", "These are the figures of the magnetic order that is given, and can change much with that order.", "The remaining notes are on the crystal's structure and ground state.", "r²SCAN+U+rVV10 can choose the wrong magnetic order, or give one to a crystal that really has none."], "caution": "Some of these results are doubtful; see the notes after them.", "structure": {"cell": {"a": 6.673, "c": 9.184}, "sites": [["Tl", "1a", 0, 0, 0], ["Ag", "1b", 0, 0, 0.5], ["Mn", "2d", "1/3", "2/3", 0.2591], ["Br", "2d", "1/3", "2/3", -0.006], ["Br", "6g", -0.0273, 0.3053, 0.3249]], "relaxed_in": "r²SCAN+U+rVV10 (U = 1.7 eV on Mn)", "starting_structure": "a calculated one from the Alexandria database"}, "values": {"plasma_frequency_eV": 0.48, "rms_fermi_velocity_1e5_m_per_s": 1.46, "resistivity_times_mean_free_path_1e-16_ohm_m2": 354, "lowest_plasma_frequency_eV": 0.44, "highest_plasma_frequency_eV": 0.55, "resistivity_times_mean_free_path_along_best_axis_1e-16_ohm_m2": 342, "resistivity_times_mean_free_path_along_worst_axis_1e-16_ohm_m2": 360, "spin_polarisation_of_current_percent": 100}, "ground_state": {"method": "r²SCAN+U+rVV10", "program": "dft", "energy_above_hull_meV_per_atom": 122, "magnetic_order": "ferrimagnetic"}, "notes_on_the_results": {"notes": ["The plasma frequency is 0.44 eV in the ab plane and 0.55 along c, with a root mean square of 0.48.", "The resistivity times λ is 360 × 10⁻¹⁶ Ω m² in the ab plane and 342 along c, with a harmonic mean of 354.", "The mean plasma frequency is 0.48 eV for the majority spin and 0.00 eV for the minority spin, which add in squares. In these sums the two spins have 0.12 and 0.00 states per eV and atom. With one relaxation time, the current's spin polarisation is 100%, in favour of the majority spin.", "In this method it has few carriers, whose number rests on a slight overlap of the bands, so these figures are only rough.", "The remaining notes are on the crystal's structure and ground state.", "The Mn ions lie on a symmetry axis and, by a rough count from the net moment, may have their d level partly filled, and no run started from a Jahn–Teller distortion that alternates from ion to ion. So r²SCAN+U+rVV10 could have missed a gap that needs such a distortion, or an order of the orbitals or charges.", "The crystal comes out as a metal with its U, which suits insulators: a U favours moments, and an order of charges or orbitals that would open a gap can be missed.", "Spin–orbit coupling takes the ground state's density of states at the Fermi level from 0.17 to 0.21 per eV per atom."]}, "run_times": {"this_property": ["r²SCAN+U+rVV10 single point with band energies, 5 runs (12 atoms, 288 k-points, spin-polarised): from 24 s (bands at 38 k-points) to 2.1 min (bands at 320 k-points) on 16 vCPUs (Intel Xeon), summing to 5.5 min.", "BoltzTraP2, band interpolation and Boltzmann transport, 3 runs (12 atoms, 13 bands): from 3 s (38 irreducible k-points) to 3 s (266 irreducible k-points) on 4 vCPUs (Intel Xeon), summing to 9 s.", "Together these used 89 vCPU-minutes."]}}